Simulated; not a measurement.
{"formula": "Rb2CO3", "space_group": "P2_1/c", "property": "relaxed structure and ground state", "method": {"name": "PBE0", "program": "dft", "in_general": "The crystal is relaxed with density functional theory in a plane-wave PAW code, using PBE0, a hybrid functional with a quarter of exact exchange, with spin. DFT starts from a learned potential's guess (PET-MAD or PET-OMat) where that lies near the starting structure, and from the starting structure too where the guess goes far. A few collinear magnetic orders are tried wherever a moment survives, and the relaxation keeps the starting symmetry unless such an order lowers it. All this is at 0 K, for perfectly ordered crystals, without zero-point energy, spin–orbit coupling, a Hubbard U or long-range dispersion forces. Here r²SCAN relaxes each crystal first and searches its magnetic orders. PBE0 then relaxes it again on a coarser k-mesh, and its energy is corrected to the usual mesh by the change that r²SCAN shows between the two. In HSE06, where we tested it, that leaves an error of about 2 meV per atom in an insulator, and up to 20 in a metal. Where both functionals give a crystal no moments and a gap of over 0.15 eV, and r²SCAN shows that the coarser mesh displaces its structure, that is corrected in the same way."}, "values": {"volume_Å3_per_atom": 18.75, "density_g_per_cm3": 3.41, "formation_energy_eV_per_atom": -1.798, "band_gap_eV": 5.73, "least_direct_gap_eV": 5.73, "magnetic_order": "none"}, "structure": {"cell": {"a": 5.903, "b": 10.058, "c": 7.62, "beta": 95.91}, "sites": [["Rb", "4e", 0.2424, 0.2235, 0.4787], ["Rb", "4e", 0.2583, 0.582, 0.3197], ["C", "4e", 0.2486, 0.5839, 0.7368], ["O", "4e", 0.0741, 0.6382, 0.7949], ["O", "4e", 0.2415, 0.0391, 0.1889], ["O", "4e", 0.4304, 0.6522, 0.7229]], "relaxed_in": "PBE0", "starting_structure": "a measured one from the Crystallography Open Database", "before_relaxation": {"space_group": "P2_1/c", "cell": {"a": 5.875, "b": 10.129, "c": 7.307, "beta": 97.29}, "sites": [["Rb", "4e", 0.2386, 0.2344, 0.4765], ["Rb", "4e", 0.2568, 0.5824, 0.2965], ["C", "4e", 0.2623, 0.5824, 0.7557], ["O", "4e", 0.1015, 0.6343, 0.8344], ["O", "4e", 0.2449, 0.0373, 0.1994], ["O", "4e", 0.4406, 0.6501, 0.7333]]}}, "measured": ["Measured at an unlisted temperature: a = 5.875 Å, b = 10.129 Å, c = 7.307 Å and β = 97.29° (Chemistry - A European Journal 11, 1119, 2005; COD 1536449). The relaxed volume is 4.3% larger. In the measured cell, the relaxed fractional coordinates put the farthest atom 0.32 Å from its measured place."], "notes_on_the_results": {"notes": ["Relaxed Rb₂CO₃: space group P2_1/c, 24 atoms in the primitive cell, 18.75 Å³ per atom, 3.41 g/cm³", "Neighbours: Rb1 has 6 O at 2.80 to 3.00 Å [RbO₆ octahedron, angles 79 to 113°]. Rb2 has 8 O at 2.98 to 3.21 Å and 1 C at 3.18 Å [3 more C at 3.41 to 3.42 Å]. C has 3 O (1 at 1.28 and 2 at 1.29 Å) and 1 Rb at 3.18 Å. O1 has 1 C at 1.28 Å and 4 Rb at 2.80 to 3.03 Å. O2 has 1 C at 1.29 Å and 5 Rb at 2.88 to 3.08 Å. O3 has 1 C at 1.29 Å and 5 Rb at 2.87 to 3.21 Å. The shortest Rb–Rb distance is 3.73 Å.", "DFT ends in this structure both from the starting structure and from a learned potential's guess. Those two relaxations were in r²SCAN, from whose result PBE0 went on.", "Formation energy: −1.798 eV per atom, from bcc Rb (space group Im-3m), graphite (space group P6_3/mmc) and O₂ molecules.", "Magnetism: no moments.", "r²SCAN had relaxed the crystal to 17.97 Å³ per atom.", "Band gap (PBE0): 5.73 eV, direct, at Γ. On this structure r²SCAN's gap is 3.83 eV, and direct."]}, "run_times": {"this_calculation": ["r²SCAN single point, 3 runs (24 atoms): from 9 s (24 k-points, spin-polarised) to 21 s (90 k-points) on 16 vCPUs, summing to 44 s.", "r²SCAN single point, 2 runs (24 atoms): 9 s (8 k-points) and 14 s (24 k-points, spin-polarised) on 4 vCPUs.", "r²SCAN relaxation, 2 runs (24 atoms): 9 s (20 k-points, 5 steps) and 11 s (24 k-points, 7 steps) on 16 vCPUs (AMD EPYC).", "PBE0 relaxation (24 atoms, 8 k-points, 7 steps): 44 s on 16 vCPUs (AMD EPYC).", "r²SCAN single point with band energies (24 atoms, 24 k-points, bands at 75 k-points): 22 s on 16 vCPUs (Intel Xeon).", "r²SCAN single point with band energies (24 atoms, 24 k-points, bands at 5 k-points): 9 s on 4 vCPUs (AMD EPYC).", "PBE0 single point (24 atoms, 12 k-points): 11 s on 16 vCPUs (Intel Xeon).", "Together these used 40 vCPU-minutes."]}}